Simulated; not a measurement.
{"formula": "YbSb2O4Cl", "space_group": "P4/mmm", "property": "Bader charges", "method": {"name": "r²SCAN, with Bader's analysis of the density", "program": "our DFT code", "known_error": "In our tests on over 100 crystals, our DFT code's and VASP's mean charges of an element differed by 0.01 e in the median, and by about 0.3 e at most, in perchlorates, where our DFT code's match a calculation with all the electrons."}, "notes": ["A Bader charge is not an oxidation state: in a salt it's usually smaller, and in an alloy it also counts how the atoms share the space.", "Our own script averages the atoms' charges, and gives any maximum of the density on a bond between two like atoms of a non-metal or metalloid to those atoms.", "The values leave out spin–orbit coupling.", "The remaining notes are on the crystal's structure and ground state.", "r²SCAN binds trivalent Yb too weakly, by about 0.6 eV for each Yb atom beyond its usual error, and divalent YbCl₂ by 0.4, in our tests against measurement. It also puts Yb's filled 4f levels too high, which narrows the gap of a compound of divalent Yb or closes it.", "The ground state's two gaps alone don't show whether spin–orbit coupling has inverted the bands.", "Beside the open 4f shell of trivalent Ce, Eu or Yb, the gap in r²SCAN usually opens at the 4f levels, and was 4 to 8 times too narrow in our tests on five oxides.", "r²SCAN can choose the wrong magnetic order, or give one to a crystal that really has none."], "structure": {"cell": {"a": 3.748, "c": 8.762}, "sites": [["Yb", "1a", 0, 0, 0], ["Sb", "2h", 0.5, 0.5, 0.2769], ["O", "4i", 0, 0.5, 0.1567], ["Cl", "1b", 0, 0, 0.5]], "relaxed_in": "r²SCAN", "starting_structure": "a calculated one from the Alexandria database"}, "values": {"mean_charges_e": {"Yb": 2.18, "Sb": 1.96, "O": -1.34, "Cl": -0.74}, "mean_basin_volumes_Å3": {"Yb": 11.7, "Sb": 17.5, "O": 12.6, "Cl": 26.1}}, "ground_state": {"method": "r²SCAN", "program": "our DFT code", "energy_above_hull_meV_per_atom": 0, "magnetic_order": "antiferromagnetic"}, "run_times": {"this_property": ["Our DFT code, r²SCAN single point with Bader charges (16 atoms, 192 k-points, spin-polarised): 15 s on 16 vCPUs (AMD EPYC)."]}}